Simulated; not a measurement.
{"formula": "Mn3InSb5", "space_group": "P6/mmm", "property": "Mössbauer parameters", "of": {"nucleus": "121Sb"}, "method": {"name": "r²SCAN", "program": "dft", "known_error": "In our tests its isomer shifts missed 16 measured ones by 0.5 mm/s on average, and its quadrupole couplings missed 83 measured ones of various elements, three of them Sb's, by 10% in the median."}, "notes": ["The parameters are for atoms at rest. Velocities are for the γ ray of 37.13 keV. The coupling is eQVzz, for the ground level's tabulated quadrupole moment Q of −543 mb (Stone, IAEA, INDC(NDS)-0833, 2021). A site's number counts its element's sites in the structure's order.", "The hyperfine field rests on the calculated magnetic order, leaves out its orbital and dipolar parts, and isn't given as a value. At Sb in Pd₂MnSb it was 15% too large (Phys. Rev. C 13, OSTI 7362589).", "The isomer shift is against InSb, from the density at the nucleus by a straight line that is fitted to the measured shifts of 16 sites. In our tests that line put InSb itself at +0.47 mm/s, and not at zero. How well it ranks similar crystals hasn't been tested.", "Spin–orbit coupling is left out, which can move the gradients at and beside In and Sb. In our tests it moved some heavy elements' by next to nothing, and Bi's in Bi₂Se₃ by over half.", "The gradients are those of the magnetic state, whose order, uneven filling of the orbitals or slight distortion can give a site a gradient or an asymmetry that the structure's symmetry forbids.", "The remaining notes are on the crystal's structure and ground state.", "r²SCAN can give a metal moments that are too large, or that the real one lacks, and can choose the wrong order.", "r²SCAN's large moments on Mn made several metals' volumes over 5% too large in our tests."], "caution": "The crystal's structure or ground state is in some doubt; see the notes after the results.", "values": {"sites": {"Sb1": {"isomer_shift_mm_per_s": -0.18, "quadrupole_coupling_mm_per_s": -7.14, "Vzz_1e21_V_per_m2": 16.3, "asymmetry": 0, "Vzz_axis": "along c", "contact_hyperfine_field_T": null}, "Sb2": {"isomer_shift_mm_per_s": -2.31, "quadrupole_coupling_mm_per_s": 11.51, "Vzz_1e21_V_per_m2": -26.3, "asymmetry": 0, "Vzz_axis": "along c", "contact_hyperfine_field_T": null}}, "mean_isomer_shift_mm_per_s": -1.88}, "structure": {"cell": {"a": 5.459, "c": 8.533}, "sites": [["Mn", "3f", 0.5, 0, 0], ["In", "1b", 0, 0, 0.5], ["Sb", "1a", 0, 0, 0], ["Sb", "4h", "1/3", "2/3", 0.266]], "relaxed_in": "r²SCAN", "starting_structure": "a calculated one from the Open Quantum Materials Database"}, "ground_state": {"method": "r²SCAN", "program": "dft", "energy_above_hull_meV_per_atom": 208, "magnetic_order": "antiferromagnetic", "kind_of_order_is_decided_in_this_method": false}, "notes_on_the_results": {"notes": ["At Sb1 the calculation gives a contact hyperfine field of size 58.4 T.", "At Sb2 the calculation gives a contact hyperfine field of size 13.7 T.", "By Löwdin's projections, Sb1's valence shell holds 1.74 s and 3.60 p electrons, of which the p orbital along the axis of Vzz holds 1.12 electrons, and the two across it 1.24 each on average; Sb2's valence shell holds 1.79 s and 3.37 p electrons, of which the p orbital along the axis of Vzz holds 1.30 electrons, and the two across it 1.04 each on average. These counts move charge from anions to cations, so they compare only between sites with like neighbours, and to about 0.03 electron. In our tests such counts followed large changes of a gradient, but not always those of about 10%. In a few test crystals an s electron was worth about −19 mm/s of shift, and a p electron +1.", "The remaining notes are on the crystal's structure and ground state.", "The magnetic order is undecided, since the lowest states are too close to rank with confidence."]}, "run_times": {"this_property": ["r²SCAN single point with electric field gradients, 2 runs (18 atoms, spin-polarised): 38 s (243 k-points) and 76 s (576 k-points) on 16 vCPUs (AMD EPYC).", "r²SCAN single point (18 atoms, 300 k-points, spin-polarised): 51 s on 16 vCPUs (AMD EPYC).", "Together these used 44 vCPU-minutes."]}}